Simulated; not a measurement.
{"formula": "C2H6Te2", "space_group": "C2/c", "property": "refractive index and optical absorption", "method": {"name": "r²SCAN+rVV10 by independent particles, moved to HSE06's gap, without excitons, local fields, phonons or spin–orbit coupling", "program": "dft", "known_error": "In our tests on three crystals of molecules or rare-gas atoms the refractive index was 6 to 9% too high, partly because their relaxed cells are denser than the measured ones."}, "notes": ["Local fields, which are strong in a molecule or a molecular ion, would lower the index most along its bonds, and can halve the birefringence. If p, d or f levels of Te form a band edge, spin–orbit coupling mixes them, which can shrink the spread between polarisations.", "The onsets rest on HSE06's gap, which is too narrow in such crystals, and leave out excitons, which lower a real edge and so take back much of that error, or reverse it. In our two tests, that gap lay 0.3 and 0.4 eV above the measured edge of absorption.", "Coordinates of k are in the reciprocal axes of the conventional cell."], "caution": "The crystal's structure or ground state is in some doubt; see the notes after the results.", "structure": {"cell": {"a": 12.349, "b": 8.473, "c": 5.535, "beta": 107.04}, "sites": [["C", "8f", 0.1326, 0.1471, 0.049], ["H", "8f", 0.0994, 0.1921, 0.8574], ["H", "8f", 0.089, 0.0404, 0.0776], ["H", "8f", 0.223, 0.123, 0.0915], ["Te", "8f", 0.116, 0.3262, 0.3136]], "relaxed_in": "r²SCAN+rVV10", "starting_structure": "a calculated one from the Open Quantum Materials Database"}, "values": {"refractive_index_at_long_wavelengths": 2.31, "electronic_permittivity": 5.33, "refractive_index_at_589_nm": 3.01, "refractive_index_at_589_nm_by_polarisation": {"at 6° from c": 2.13, "along b": 2.17, "nearly perpendicular to the bc plane": 4.23}, "birefringence_at_long_wavelengths": 0.746, "birefringence_at_589_nm": 2.094, "abbe_number": null, "onset_of_direct_absorption_at_1_per_μm_eV": 2.11, "onset_above_band_gap_eV": 0.01, "onset_of_direct_absorption_at_10_per_μm_eV": 2.21, "direct_absorption_at_589_nm_per_μm": 0, "efficiency_of_an_ideal_solar_cell_0.5_μm_thick_by_direct_absorption_percent": 20.2}, "ground_state": {"method": "r²SCAN+rVV10", "program": "dft", "energy_above_hull_meV_per_atom": 137, "magnetic_order": "none"}, "notes_on_the_results": {"notes": ["Every transition is moved up by 0.53 eV, which makes the least direct gap 2.11 eV, as in HSE06. That is also its band gap.", "The transition across r²SCAN+rVV10's least direct gap, at a point near k = (0.58, 0.02, −0.56), is allowed: its Kane energy 2|p|²/m is 1.56 eV, as a mean over polarisations.", "Some polarisation reaches 1 per μm at 2.11 eV, and at 2.75 eV all of them do, a spread of 0.64 eV. The first polarisation lies nearly perpendicular to the bc plane and the last at 9° from c, 89° apart.", "Up to 9 eV, the mean ε₂, smoothed by 0.1 eV, has peaks of 5.0 at 2.7 eV, 6.5 at 4.6 eV and 6.5 at 8.2 eV.", "The mean index rises by 0.1181 from 656 to 486 nm, for an Abbe number of 17.1, which doesn't count, since the crystal absorbs at or near those wavelengths.", "Sunlight (AM1.5G) offers 12.4 mA/cm² above the band gap of 2.11 eV, of which a film 500 nm thick on a mirror, with no reflection at its front, absorbs 12.2. With only the radiative loss of a perfect absorber with that gap, a film's efficiency would be 20.2%.", "The remaining notes are on the crystal's structure and ground state.", "In our tests on crystals of molecules, so narrow a gap in r²SCAN+rVV10 was typically 25 to 40% narrower than HSE06's, which may itself be too narrow."]}, "run_times": {"this_property": ["HSE06 single point with band energies (20 atoms, 36 k-points, bands at 7 k-points): 11 s on 16 vCPUs (AMD EPYC).", "r²SCAN+rVV10 single point with independent-particle optics (20 atoms, 60 k-points, 106 bands, k·p interpolation between the k-points): 30 s on 4 vCPUs (AMD EPYC).", "r²SCAN+rVV10 single point with independent-particle optics (20 atoms, 60 k-points, 1 k-point for the optics, 29 empty bands): 16 s on 4 vCPUs (AMD EPYC).", "Together these used 6.0 vCPU-minutes."]}}